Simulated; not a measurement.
{"formula": "CaGaGe", "space_group": "P6_3/mmc", "property": "orbital make-up of the electronic states", "method": {"name": "r²SCAN, with Löwdin's projections of the states", "program": "our DFT code", "known_error": "In our tests on 61 crystals, our DFT code and VASP agreed within 0.05 eV on a centre and 1 point on a share nine times in ten, but another choice of orbitals often changes a share by 10 to 60% of itself, and typically moves a centre by 0.1 eV, or by 0.3 for an early metal's d and 0.7 for a metal's p."}, "notes": ["Our DFT code projects the states on free atoms' orbitals, made orthogonal by Löwdin's method, and our own script averages over energy, so counts and shares are approximate.", "A shell's centre is the mean energy of the middle 80% of its filled states, over all its element's atoms, and its marks are the means around their 10% and 90% points. Its count includes its share of the bonds, so a formally empty shell has one too.", "Energies are from the Fermi level, and states are counted down to −17 eV. A shell may have gaps between its marks, so its centre is a mean and needn't be a level. Weight in a distant band can pull a mark far out, and the centre too.", "Densities of states are of both spins, and are converged to about 5%, except beside narrow peaks and in dips. Those at the Fermi level are averaged over about 0.1 eV, so beside a steep edge they take in its tail.", "The rest of the states lies in shells that aren't named, such as most elements' outer s, or in no orbital, as between the atoms. Most metals' empty p shells aren't projected on, so their neighbours' counts and shares take in part of that weight.", "The empty d shell of Ca is projected on for the shares, and not for the counts.", "The d shell of Ca is wide enough to take in part of the neighbours' states, so its weight at the Fermi level can be too high."], "caution": "The crystal's structure or ground state is in some doubt; see the notes after the results.", "structure": {"cell": {"a": 4.186, "c": 17.503}, "sites": [["Ca", "2a", 0, 0, 0], ["Ca", "2b", 0, 0, 0.25], ["Ga", "4f", "1/3", "2/3", 0.152], ["Ge", "4f", "1/3", "2/3", 0.6113]], "relaxed_in": "r²SCAN", "starting_structure": "a measured one from the Crystallography Open Database"}, "values": {"filled_shells": {"Ga 4s": {"electrons_per_atom": 1.2, "centre_eV": -7.22, "lower_mark_eV": -10.6, "upper_mark_eV": -3.4}, "Ga 4p": {"electrons_per_atom": 2.4, "centre_eV": -3.7, "lower_mark_eV": -9.4, "upper_mark_eV": -1.3}, "Ge 4s": {"electrons_per_atom": 1.4, "centre_eV": -9.1, "lower_mark_eV": -10.9, "upper_mark_eV": -4.5}, "Ge 4p": {"electrons_per_atom": 3.4, "centre_eV": -3.09, "lower_mark_eV": -6.8, "upper_mark_eV": -1.3}}, "states_at_the_fermi_level_per_eV_per_atom": 0.24, "mean_states_per_eV_per_atom_in_ranges_from_the_fermi_level": {"−1.5 to 0 eV": 0.2, "−0.3 to 0 eV": 0.14, "0 to 0.3 eV": 0.28, "0 to 1.5 eV": 0.37}, "shares_at_the_fermi_level_percent": {"Ca 3d": 39, "Ga 4p": 29, "Ge 4p": 16, "Ga 4s": 9, "Ge 4s": 1, "the rest": 6}, "states_at_the_fermi_level_per_eV_per_atom_of_its_element": {"Ca 3d": 0.28, "Ga 4s": 0.061, "Ga 4p": 0.21, "Ge 4s": 0.009, "Ge 4p": 0.11}}, "ground_state": {"method": "r²SCAN", "program": "our DFT code", "energy_above_hull_meV_per_atom": 0, "magnetic_order": "none"}, "notes_on_the_results": {"notes": ["Within 1.5 eV of the Fermi level the density of states, per eV and atom and averaged over about 0.1 eV, is highest (0.52) at the upper end of that range. Within 1.5 eV of the Fermi level it is lowest (0.11) at −0.25 eV.", "The remaining notes are on the crystal's structure and ground state.", "Learned potentials relaxed some other structures of this formula and put them higher, and DFT didn't calculate them, so one may still be lower."]}, "run_times": {"this_property": ["Our DFT code, r²SCAN single point with density of states, 2 runs (12 atoms, 300 k-points, 1,296-point k-mesh for the density of states): 15 to 17 s each on 16 vCPUs (AMD EPYC).", "Of these, the runs added for the analysis of the shells (methods run: r²SCAN) used 4.5 vCPU-minutes.", "Of these, the runs added for the analysis of the Fermi level (methods run: r²SCAN) used 4.0 vCPU-minutes.", "A calculation may also rest on runs that weren't added for it."]}}